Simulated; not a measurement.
{"material": "RuAl(110) on ZrO₂(−111) (baddeleyite structure)", "family": "metal films on oxides and halides", "design": {"metal": "RuAl(110)", "substrate": "ZrO2(-111)"}, "interface": "RuAl(110) on ZrO₂(−111) (baddeleyite structure)", "metal_structure": "caesium chloride", "model": "A clean film on a clean face, at 0 K. It is strained to a common cell with at least six of its atoms to a layer, and never to a smaller one or a multiple of that, even where the two lattices match, so it usually meets the face at many different sites. The work of adhesion is the work to part them, or twice the metal's surface energy if that is less. The contact angle follows from it by the Young–Dupré equation.", "method": "r²SCAN+rVV10 with PAW at 450 eV, in the DFT code. The learned potential PET-MAD searched for the face's reconstruction and the film's placing, and DFT relaxed the lowest that it found, with the ceramic's lower half held and the film's outer layers rigid. There is no dipole correction. Each material's crystal and surface energy, and an insulator's band edges, were calculated once beforehand, and aren't among this design's timed runs.", "check_against_measurements": {"summary": "The work of adhesion was compared with published wetting, mostly read at second hand (Harding 1970, Ogino 1973, Li 1992, Gladkikh 2015, and others). Nearly all is of liquid drops, whose works were divided by 0.78, the median ratio of the liquids' measured tensions to the calculated surface energies. On 46 pairs, changes were 0.73 J/m² off, against 0.84 for predicting none, but changes of substrate alone were no better than predicting none, and Fe, Co and Ni on silica came out about 1 J/m² too low. So the least change is supported only for a change of metal. A single contact angle, fitted to all pairs, does better, at 0.60. Pairs that reacted in the laboratory were left out, though some are allowed here, such as Ti on MgO. The angle was not scored, and the height and the barrier are unchecked. Three pairs that were found later, on Y₂O₃ and BaTiO₃, were missed by 0.4 to 0.6 J/m², and leave those figures nearly as they are. Only 16 of the listed crystals were compared, so the rest are unchecked, as are films of Sb, Bi and compounds.", "properties": {"work of adhesion": {"bar": "missed, with an error in a change of 0.73 J/m² where at most 0.45 was allowed, and 73% of signs right where 80% were needed", "least_change_taken_as_resolved": "0.8 J/m²"}}, "failed": {"a work of adhesion's change between two substrates": "an error in a change of 0.68 J/m², against a bar of 0.45 and 0.60 for predicting no change"}}, "warnings": ["The film is perfectly ordered, and none of its elements is let gather at a face. Its contact angle is only formal."], "work_of_adhesion_J_per_m2": 1.53, "work_to_part_J_per_m2": 1.53, "work_to_part_before_sides_relax_J_per_m2": 2.35, "work_to_part_by_PET_MAD_J_per_m2": 1.23, "given_back_as_sides_relax_J_per_m2": {"film": 0.17, "ceramic": 0.65}, "contact_angle_degrees": 116, "metal_surface_energy_J_per_m2": 2.7, "ceramic_surface_energy_mean_of_both_faces_J_per_m2": 1.38, "first_layer_above_highest_ceramic_atom_angstrom": 1.35, "first_layer_to_nearest_ceramic_atom": {"Al–O": {"least_angstrom": 1.93, "mean_angstrom": 2.2, "film_atoms": 7, "film_atoms_near_the_least": 5, "near_means_within_angstrom": 0.35}, "Al–Zr": {"least_angstrom": 2.83, "mean_angstrom": 3.14, "film_atoms": 7, "film_atoms_near_the_least": 5, "near_means_within_angstrom": 0.35}, "Ru–O": {"least_angstrom": 2.14, "mean_angstrom": 2.29, "film_atoms": 7, "film_atoms_near_the_least": 7, "near_means_within_angstrom": 0.35}, "Ru–Zr": {"least_angstrom": 2.67, "mean_angstrom": 3.05, "film_atoms": 7, "film_atoms_near_the_least": 3, "near_means_within_angstrom": 0.35}}, "in_the_top_angstrom_of_a_cell_of_the_bare_face": "4 O and 1 Zr", "area_angstrom2": 88.7, "film_principal_strains": [0.0528, -0.0398], "angle_as_laid_between_film_shortest_in_plane_bond_and_face_shortest_repeat_degrees": 21.1, "k_mesh": [4, 2, 1], "electron_barrier_with_HSE06_edges_eV": 1.54, "ceramic_HSE06_gap_on_its_mesh_eV": 5.23, "barrier_range_over_the_middle_atoms_eV": 0.74, "barrier_definition": "The bulk's HSE06 conduction edge, lined up on the electrostatic potential at the slab's middle atoms, less the slab's r²SCAN+rVV10 Fermi level. The range is the span of those atoms' line-ups. That span is between single sites of a thin, relaxed slab, and isn't the mean's error. In 173 test designs the innermost atoms alone moved the mean by at most about 0.25 eV.", "bulk_HSE06_and_r2SCAN_edges_seconds_on_16_CPUs": 103, "crystals": ["ZrO₂ is indexed in P21/c, with a = 5.131 Å, b = 5.232 Å, c = 5.290 Å, β = 99.2°, as DFT relaxed it.", "RuAl is indexed in Pm-3m, with a = 2.977 Å, as DFT relaxed it. It started from the Crystallography Open Database's entry 1527371, which PET-MAD relaxed first."], "structure_relaxed_by_PET_MAD": {"cell_angstrom": [[3.255, 6.566, 0.0], [-10.254, 6.566, 0.0], [0.0, 0.0, 27.657]], "elements": ["O", "O", "O", "O", "O", "O", "Zr", "Zr", "O", "O", "Zr", "Zr", "Zr", "Zr", "O", "O", "Zr", "Zr", "O", "O", "O", "O", "O", "O", "O", "O", "O", "O", "O", "O", "Zr", "Zr", "O", "O", "Zr", "Zr", "Zr", "Zr", "O", "O", "Zr", "Zr", "O", "O", "O", "O", "O", "O", "O", "O", "O", "O", "O", "O", "Zr", "Zr", "O", "O", "Zr", "Zr", "Zr", "Zr", "O", "O", "Zr", "Zr", "O", "O", "O", "O", "O", "O", "Al", "Al", "Al", "Al", "Al", "Al", "Al", "Ru", "Ru", "Ru", "Ru", "Ru", "Ru", "Ru", "Al", "Al", "Al", "Al", "Al", "Al", "Al", "Ru", "Ru", "Ru", "Ru", "Ru", "Ru", "Ru", "Al", "Al", "Al", "Al", "Al", "Al", "Al", "Ru", "Ru", "Ru", "Ru", "Ru", "Ru", "Ru", "Al", "Al", "Al", "Al", "Al", "Al", "Al", "Ru", "Ru", "Ru", "Ru", "Ru", "Ru", "Ru"], "positions_angstrom": [[-1.772, 8.137, 5.5], [-8.527, 8.137, 5.5], [-2.052, 2.448, 5.938], [-5.552, 9.013, 5.938], [-3.531, 5.801, 6.017], [-7.031, 12.367, 6.017], [-0.044, 1.498, 6.373], [-3.543, 8.064, 6.373], [0.113, 3.634, 6.358], [-3.386, 10.199, 6.358], [-1.899, 4.407, 6.643], [-5.399, 10.973, 6.643], [1.436, 5.115, 6.913], [-5.319, 5.115, 6.913], [-0.53, 6.0, 6.698], [-7.284, 6.0, 6.698], [-0.401, 8.067, 6.938], [-7.156, 8.067, 6.938], [-3.859, 3.671, 7.44], [-7.359, 10.236, 7.44], [1.6, 7.091, 7.634], [-5.155, 7.091, 7.634], [-2.37, 8.015, 7.989], [-9.124, 8.015, 7.989], [-1.653, 4.09, 8.623], [-5.153, 10.656, 8.623], [1.15, 4.805, 9.0], [-5.605, 4.805, 9.0], [-0.13, 8.273, 9.226], [-6.884, 8.273, 9.226], [-3.63, 3.917, 9.546], [-7.13, 10.483, 9.546], [-3.412, 5.962, 9.634], [-6.912, 12.528, 9.634], [1.375, 6.855, 9.808], [-5.38, 6.855, 9.808], [-2.111, 7.52, 9.969], [-8.865, 7.52, 9.969], [-0.579, 1.838, 10.193], [-4.102, 8.416, 10.195], [-0.382, 3.875, 10.239], [-3.859, 10.453, 10.246], [-0.581, 6.087, 10.531], [-7.345, 6.099, 10.592], [-1.893, 9.561, 10.774], [-8.631, 9.548, 10.802], [-2.317, 3.828, 11.153], [-5.827, 10.406, 11.17], [1.598, 6.314, 11.864], [-5.142, 6.263, 11.832], [-2.343, 7.251, 12.106], [-9.092, 7.211, 12.218], [-0.096, 4.091, 12.398], [-3.621, 10.652, 12.415], [-0.398, 6.32, 12.634], [-7.09, 6.311, 12.732], [-0.162, 8.344, 12.764], [-6.878, 8.333, 12.708], [-2.151, 9.22, 13.02], [1.352, 2.652, 12.96], [-2.068, 3.319, 13.187], [-5.574, 9.874, 13.141], [-4.093, 4.138, 13.555], [-7.568, 10.711, 13.522], [2.898, 6.292, 13.441], [-3.762, 6.298, 13.34], [-0.578, 1.903, 13.7], [-4.062, 8.418, 13.735], [-1.922, 5.369, 13.714], [-5.386, 11.925, 13.861], [0.664, 6.154, 14.454], [-5.695, 6.222, 14.468], [-6.707, 17.729, 15.79], [-10.537, 13.915, 15.754], [-11.039, 16.696, 15.686], [-15.406, 15.79, 16.02], [-11.584, 19.542, 16.028], [-15.911, 18.596, 15.81], [-6.106, 14.86, 15.93], [-7.595, 10.169, 15.617], [-7.985, 13.019, 15.996], [-8.555, 15.714, 15.794], [-12.976, 14.862, 15.638], [-9.209, 18.573, 15.792], [-13.535, 17.708, 15.85], [-14.021, 20.441, 15.887], [-7.814, 11.529, 17.932], [-8.354, 14.417, 17.995], [-8.896, 17.178, 17.896], [-13.217, 16.231, 17.88], [-12.685, 13.456, 17.885], [-13.758, 19.059, 17.956], [-14.298, 21.903, 17.922], [-6.44, 16.294, 17.957], [-10.273, 12.504, 17.931], [-10.8, 15.306, 17.883], [-11.868, 20.938, 18.004], [-11.31, 18.088, 17.946], [-15.657, 17.207, 17.973], [-5.919, 13.445, 17.971], [-6.736, 17.66, 20.052], [-10.525, 13.908, 20.052], [-11.06, 16.722, 20.052], [-15.385, 15.784, 20.052], [-11.595, 19.536, 20.052], [-15.92, 18.598, 20.052], [-6.2, 14.846, 20.052], [-7.56, 10.156, 20.052], [-8.095, 12.97, 20.052], [-8.63, 15.784, 20.052], [-12.955, 14.846, 20.052], [-9.165, 18.598, 20.052], [-13.49, 17.66, 20.052], [-14.025, 20.474, 20.052], [-7.828, 11.563, 22.157], [-8.363, 14.377, 22.157], [-8.898, 17.191, 22.157], [-13.223, 16.253, 22.157], [-12.688, 13.439, 22.157], [-13.758, 19.067, 22.157], [-14.293, 21.881, 22.157], [-6.468, 16.253, 22.157], [-10.258, 12.501, 22.157], [-10.793, 15.315, 22.157], [-11.863, 20.943, 22.157], [-11.328, 18.129, 22.157], [-15.652, 17.191, 22.157], [-5.933, 13.439, 22.157]]}, "structure_relaxed_by_DFT": {"cell_angstrom": [[3.255, 6.566, 0.0], [-10.254, 6.566, 0.0], [0.0, 0.0, 27.657]], "elements": ["O", "O", "O", "O", "O", "O", "Zr", "Zr", "O", "O", "Zr", "Zr", "Zr", "Zr", "O", "O", "Zr", "Zr", "O", "O", "O", "O", "O", "O", "O", "O", "O", "O", "O", "O", "Zr", "Zr", "O", "O", "Zr", "Zr", "Zr", "Zr", "O", "O", "Zr", "Zr", "O", "O", "O", "O", "O", "O", "O", "O", "O", "O", "O", "O", "Zr", "Zr", "O", "O", "Zr", "Zr", "Zr", "Zr", "O", "O", "Zr", "Zr", "O", "O", "O", "O", "O", "O", "Al", "Al", "Al", "Al", "Al", "Al", "Al", "Ru", "Ru", "Ru", "Ru", "Ru", "Ru", "Ru", "Al", "Al", "Al", "Al", "Al", "Al", "Al", "Ru", "Ru", "Ru", "Ru", "Ru", "Ru", "Ru", "Al", "Al", "Al", "Al", "Al", "Al", "Al", "Ru", "Ru", "Ru", "Ru", "Ru", "Ru", "Ru", "Al", "Al", "Al", "Al", "Al", "Al", "Al", "Ru", "Ru", "Ru", "Ru", "Ru", "Ru", "Ru"], "positions_angstrom": [[-1.772, 8.137, 5.5], [-8.527, 8.137, 5.5], [-2.052, 2.448, 5.938], [-5.552, 9.013, 5.938], [-3.531, 5.801, 6.017], [-7.031, 12.367, 6.017], [-0.044, 1.498, 6.373], [-3.543, 8.064, 6.373], [0.113, 3.634, 6.358], [-3.386, 10.199, 6.358], [-1.899, 4.407, 6.643], [-5.399, 10.973, 6.643], [1.436, 5.115, 6.913], [-5.319, 5.115, 6.913], [-0.53, 6.0, 6.698], [-7.284, 6.0, 6.698], [-0.401, 8.067, 6.938], [-7.156, 8.067, 6.938], [-3.859, 3.671, 7.44], [-7.359, 10.236, 7.44], [1.6, 7.091, 7.634], [-5.155, 7.091, 7.634], [-2.37, 8.015, 7.989], [-9.124, 8.015, 7.989], [-1.653, 4.09, 8.623], [-5.153, 10.656, 8.623], [1.15, 4.805, 9.0], [-5.605, 4.805, 9.0], [-0.13, 8.273, 9.226], [-6.884, 8.273, 9.226], [-3.63, 3.917, 9.546], [-7.13, 10.483, 9.546], [-3.412, 5.962, 9.634], [-6.912, 12.528, 9.634], [1.375, 6.855, 9.808], [-5.38, 6.855, 9.808], [-2.111, 7.52, 9.969], [-8.865, 7.52, 9.969], [-0.591, 1.844, 10.179], [-4.108, 8.418, 10.19], [-0.378, 3.879, 10.238], [-3.862, 10.465, 10.25], [-0.594, 6.08, 10.508], [-7.348, 6.095, 10.573], [-1.895, 9.561, 10.761], [-8.639, 9.55, 10.77], [-2.329, 3.841, 11.139], [-5.829, 10.42, 11.145], [1.583, 6.308, 11.835], [-5.142, 6.206, 11.81], [-2.341, 7.235, 12.089], [-9.103, 7.218, 12.18], [-0.093, 4.073, 12.376], [-3.629, 10.634, 12.406], [-0.397, 6.318, 12.627], [-7.091, 6.314, 12.752], [-0.152, 8.337, 12.722], [-6.856, 8.325, 12.623], [-2.163, 9.209, 12.998], [1.355, 2.636, 12.936], [-2.053, 3.291, 13.153], [-5.566, 9.851, 13.107], [-4.095, 4.089, 13.616], [-7.569, 10.683, 13.464], [2.899, 6.275, 13.414], [-3.765, 6.276, 13.312], [-0.581, 1.892, 13.684], [-4.063, 8.376, 13.674], [-1.928, 5.338, 13.675], [-5.426, 11.899, 13.814], [0.668, 6.144, 14.455], [-5.709, 6.232, 14.437], [-6.694, 17.733, 15.788], [-10.531, 13.913, 15.747], [-11.043, 16.69, 15.621], [-15.41, 15.787, 16.001], [-11.596, 19.529, 16.011], [-15.888, 18.588, 15.734], [-6.085, 14.87, 15.896], [-7.584, 10.169, 15.619], [-7.96, 13.027, 16.003], [-8.544, 15.698, 15.792], [-12.955, 14.865, 15.636], [-9.22, 18.554, 15.797], [-13.519, 17.663, 15.873], [-14.041, 20.45, 15.828], [-7.816, 11.512, 17.921], [-8.354, 14.417, 17.999], [-8.891, 17.171, 17.894], [-13.204, 16.227, 17.899], [-12.675, 13.463, 17.88], [-13.745, 19.07, 17.936], [-14.286, 21.901, 17.913], [-6.442, 16.284, 17.926], [-10.266, 12.504, 17.898], [-10.786, 15.314, 17.853], [-11.866, 20.934, 17.969], [-11.299, 18.082, 17.923], [-15.626, 17.227, 17.941], [-5.921, 13.427, 17.909], [-6.719, 17.662, 20.018], [-10.509, 13.91, 20.018], [-11.044, 16.724, 20.018], [-15.369, 15.786, 20.018], [-11.579, 19.538, 20.018], [-15.904, 18.6, 20.018], [-6.184, 14.848, 20.018], [-7.544, 10.158, 20.019], [-8.079, 12.972, 20.019], [-8.614, 15.786, 20.019], [-12.939, 14.848, 20.019], [-9.149, 18.6, 20.019], [-13.474, 17.662, 20.019], [-14.009, 20.476, 20.019], [-7.812, 11.565, 22.124], [-8.347, 14.379, 22.124], [-8.882, 17.193, 22.124], [-13.206, 16.255, 22.124], [-12.672, 13.441, 22.124], [-13.742, 19.069, 22.124], [-14.276, 21.883, 22.124], [-6.452, 16.255, 22.124], [-10.242, 12.503, 22.124], [-10.777, 15.317, 22.124], [-11.847, 20.945, 22.124], [-11.312, 18.131, 22.124], [-15.636, 17.193, 22.124], [-5.917, 13.441, 22.124]]}, "run_times": ["search of a film's placings with PET-MAD (128 atoms): 200 s on 16 vCPUs (AMD EPYC).", "r²SCAN+rVV10 relaxation of a slab, 5 runs (56 to 128 atoms): 38 to 403 s each on 16 vCPUs (AMD EPYC, Intel Xeon).", "r²SCAN+rVV10 levels of a slab (128 atoms): 58 s on 16 vCPUs (AMD EPYC)."]}